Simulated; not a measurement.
{"formula": "Rh3Al16", "space_group": "Ccce", "property": "relaxed structure and formation energy", "method": {"name": "r²SCAN", "program": "dft", "known_error": "On alloys and other crystals with few anions or none in our tests, it missed measured formation enthalpies by 0.05 eV per atom and volumes by 1.5% on average. Its competing phases and elements may have used any of our builds. Put on one zero, their energies agreed within 0.13 meV per atom in nine of ten, but about one magnetic run in fifty ended in another state."}, "notes": ["A learned potential took the relaxation's first steps, and DFT finished it. No distortion of lower symmetry was looked for, except any that an order of spins or orbitals brings, so the crystal may be unstable against one.", "The hull is built from a list of measured and predicted phases of these elements, in the same method. Most of those were relaxed by a learned potential and then loosely by DFT, which in a few left the potential's cell as it was.", "In our tests the cohesive energies of 22 transition metals missed by 0.4 eV per atom on average, and a compound carries its elements' errors in proportion.", "The states at the Fermi level are averaged over about 0.1 eV.", "A label such as Rh1 counts that element's sites, in the structure's order.", "The formation energy is relative to fcc Rh and fcc Al.", "Our list of phases has no other structure of this formula, so none was compared."], "structure": {"origin_choice": 2, "cell": {"a": 6.375, "b": 30.791, "c": 6.365}, "sites": [["Rh", "4a", 0, 0.25, 0.25], ["Rh", "8f", 0, 0.0917, 0.25], ["Al", "8f", 0, 0.0115, 0.25], ["Al", "8f", 0, 0.1714, 0.25], ["Al", "16i", 0.1522, 0.1275, 0.5977], ["Al", "16i", 0.1543, 0.2169, 0.5959], ["Al", "16i", 0.1534, 0.0619, 0.9038]], "relaxed_in": "r²SCAN", "before_relaxation": {"source": "a guess, made by putting other elements into another crystal's structure, and relaxing or resizing it with learned potentials", "space_group": "Ccce", "origin_choice": 2, "cell": {"a": 6.342, "b": 30.956, "c": 6.329}, "sites": [["Rh", "4a", 0, 0.25, 0.25], ["Rh", "8f", 0, 0.0917, 0.25], ["Al", "8f", 0, 0.0116, 0.25], ["Al", "8f", 0, 0.1714, 0.25], ["Al", "16i", 0.1507, 0.1274, 0.5994], ["Al", "16i", 0.1523, 0.2172, 0.5978], ["Al", "16i", 0.1529, 0.0622, 0.9031]]}}, "values": {"formation_energy_eV_per_atom": -0.446, "energy_above_hull_meV_per_atom": 3, "cohesive_energy_eV_per_atom": 4.33, "band_gap_eV": 0.0, "states_at_fermi_level_per_eV_per_atom": 0.2, "unenhanced_sommerfeld_coefficient_mJ_per_K2_per_mol_of_atoms": 0.48, "density_g_per_cm3": 3.94, "volume_Å3_per_atom": 16.44, "magnetic_order": "none", "dimensions_of_bonding": 3, "is_polar": false, "nearest_neighbours_Å": {"Rh–Al": 2.42}, "neighbours": {"Rh1 and Rh2": "10 Al at 2.42 to 2.66 Å", "Al1": "1 Rh at 2.47 Å and 6 Al (2 at 2.65 and 4 at 2.87 Å)", "Al2": "2 Rh at 2.42 and 2.45 Å (180° apart) and 8 Al (4 at 2.77 and 4 at 2.79 Å)", "Al3, Al4 and Al5": "2 Rh at 2.58 to 2.66 Å and 7 Al at 2.65 to 2.87 Å"}, "lowest_mixture_of_other_formulas": [{"formula": "Rh2Al9", "space_group": "P2_1/c", "share_of_atoms": 0.868, "formation_energy_eV_per_atom": -0.517, "structure_is_from": "the Materials Project"}, {"formula": "Al", "share_of_atoms": 0.132}], "energy_above_that_mixture_meV_per_atom": 3}, "notes_on_the_results": {"notes": ["The relaxed crystal is itself among the listed phases, one built by analogy with a form of Rh₃Ga₁₆.", "No moments survive from a start with parallel spins."]}, "run_times": {"relaxation_and_ground_state": ["The learned potential PET-MAD, first guess at the structure, which DFT may not use (38 atoms): 15 s on 4 vCPUs (AMD EPYC).", "r²SCAN single point, 4 runs (38 atoms): from 5 s (60 k-points, light settings) to 21 s (24 k-points, spin-polarised) on 16 vCPUs (AMD EPYC), summing to 62 s.", "r²SCAN relaxation (38 atoms, 60 k-points, 5 steps): 19 s on 16 vCPUs (AMD EPYC).", "r²SCAN single point with band energies (38 atoms, 80 k-points, bands at 99 k-points): 39 s on 16 vCPUs (AMD EPYC).", "Together these used 33 vCPU-minutes."]}}